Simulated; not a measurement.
{"formula": "Ca4IrSn", "space_group": "C2/c", "property": "electric field gradients and quadrupole couplings", "method": {"name": "r²SCAN", "program": "dft", "known_error": "These runs use's own PAW data, which differ from the ground state's."}, "notes": ["The gradients are for atoms at rest. Vzz is the tensor's principal value of largest size. A coupling is the size of eQVzz/h, for the isotope's tabulated quadrupole moment Q (Stone, IAEA, INDC(NDS)-0833, 2021). A site's number counts its element's sites in the structure's order.", "Spin–orbit coupling is left out, which can move the gradients at and beside Ir and Sn. In our tests it moved some heavy elements' by next to nothing, and Bi's in Bi₂Se₃ by over half."], "caution": "Some of these results are doubtful; see the notes after them.", "values": {"sites": {"Ca1": {"Vzz_1e21_V_per_m2": -3.07, "asymmetry": 0.88, "isotope": "43Ca", "quadrupole_coupling_size_MHz": 3.03, "highest_NQR_line_MHz": 0.595}, "Ca2": {"Vzz_1e21_V_per_m2": -2.18, "asymmetry": 0.68, "isotope": "43Ca", "quadrupole_coupling_size_MHz": 2.15, "highest_NQR_line_MHz": 0.438}, "Ir": {"Vzz_1e21_V_per_m2": -37.4, "asymmetry": 0.36, "Vzz_axis": "along c (towards a neighbouring Ir)", "isotope": "191Ir", "quadrupole_coupling_size_MHz": 737, "highest_NQR_line_MHz": 376}, "Sn": {"Vzz_1e21_V_per_m2": 15.3, "asymmetry": 0.04}}}, "structure": {"cell": {"a": 9.133, "b": 13.992, "c": 6.137, "beta": 114.57}, "sites": [["Ca", "8f", 0.1143, 0.1663, 0.0661], ["Ca", "8f", 0.2157, 0.4368, 0.3282], ["Ir", "4e", 0, 0.0021, 0.25], ["Sn", "4e", 0, 0.6361, 0.25]], "relaxed_in": "r²SCAN", "starting_structure": "a calculated one from the Alexandria database"}, "ground_state": {"method": "r²SCAN", "program": "dft", "energy_above_hull_meV_per_atom": 39, "magnetic_order": "none"}, "notes_on_the_results": {"notes": ["By Löwdin's projections in the DFT code, Ir's d orbitals hold 8.33 electrons, and dxy + dx²−y² − (dxz + dyz)/2 − dz² is +0.12, with z along the axis of Vzz. These counts move charge from anions to cations, so they compare only between sites with like neighbours, and to about 0.03 electron. A positive imbalance makes Vzz more positive, but uneven p orbitals, which aren't counted, often outweigh it.", "The gradient at Ir is less sure than the known error says.", "At Ca1, Ca2 and Sn, a coarser mesh of k-points may change the gradient by up to a quarter, or by 0.04 × 10²¹ V/m² where it is small.", "Where the asymmetry is near 1, Vzz's sign and axis say little."]}, "run_times": {"this_property": ["r²SCAN single point with electric field gradients (12 atoms, 528 k-points): 5.0 min on 4 vCPUs (Intel Xeon).", "r²SCAN single point with electric field gradients on a coarser k-mesh as a check (12 atoms, 288 k-points): 29 s on 4 vCPUs (AMD EPYC).", "r²SCAN single point (12 atoms, 288 k-points): 22 s on 16 vCPUs (AMD EPYC).", "Together these used 28 vCPU-minutes."]}}